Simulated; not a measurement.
{"film": "amorphous InGaZnO₄ of low density (5.24 g/cm³)", "defect": "one added H", "method": "Plane-wave PAW DFT in VASP 6.6.1, with the potentials In_d, Ga_d_GW, Zn, O and H, at 450 eV, in a periodic amorphous cell of about 72 metal atoms, made self-consistent at the one k-point (¼, ¼, ¼). Each run begins with a rough one in PBEsol, which in a charged cell gives a BRMIX warning, as it starts from neutral atoms. Every run is a single point at a structure that r²SCAN relaxed in our DFT code, in a cell that a learned potential had quenched. A defect's structure is a minimum from a search about one site. It needn't be the lowest there, nor its charge the stable one. The cell has one defect for about 100 O, and a uniform background cancels any charge. Its O are matched to the perfect film's by the least movement, which also names any vacant site, and a distance from the defect is from the nearest of that site and its H. r²SCAN and LAK are meta-GGAs, and HSE06 is a screened hybrid. A shift is a core electron's binding energy, as XPS sees it, less its element's mean in the perfect cell. An initial-state shift has no hole, and is that of the depth of r²SCAN's 1s level, for the metals too. A shift with the hole comes from the cost in total energy of taking an electron from one atom's O 1s, In 3d, Ga 2p or Zn 2p shell and out of the cell, while the valence electrons relax, without spin, and the atoms and the other core electrons are held. That cost less the 1s level's depth is set against its mean over eight O, or two atoms of that metal, drawn at random from the perfect cell, and the difference is added to the initial-state shift. A defect's cell is aligned with the perfect one on the levels of the half of the atoms that lie furthest from the defect. The atoms described are any hydroxyl's O, the nearest metal to any H on metal and, where electrons are trapped, the nearby metal or pair of metals whose spheres gain most s electrons in r²SCAN. Beside an H, those must also match the metals that hold the electrons in our DFT code. If that leaves no O or no metal, the most changed one is added, which is that within 4 Å whose 1s level the defect moves most, up or down. In, Ga and Zn count as bonded to O within 2.65, 2.35 and 2.5 Å, and to H within 2.45, 2.2 and 2.25, and H to O within 1.3.", "film's_making": "The film is modelled by 8 cubic, periodic and stoichiometric cells of 168 atoms, with no surface and no hydrogen of their own. A learned potential cooled each from a melt, at 10 K/ps from 1,900 to 700 K, in a swollen box that it then released, which left it less dense, with wider voids. r²SCAN relaxed the cells to zero pressure, though a cube keeps a shear stress of about 1 GPa, and aged them: it put a vacancy (neutral, and +2) or a proton at each O, or a hydride beside each metal atom, relaxed, undid that and relaxed again, and kept any form that was over 0.04 eV lower with no O–O or metal–metal bond. A wider search can still find lower ones. A sputtered or ALD film isn't made so, and its structure may differ.", "known_errors": "An initial-state shift can have the wrong sign beside a defect: in our first 450 or so defects, r²SCAN's hole added 0.4 to 1.0 eV at a hydroxyl, and took 0.3 to 1.0 eV from a metal with trapped electrons, 0.2 ± 0.1 from a hydride's metal and 0.1 ± 0.2 from an O beside a vacancy. Beside a charged defect that was alone, with no free carriers, the shifts would be roughly 0.2 eV higher for each positive charge and lower for each negative one, which can be 100% of them, and that isn't added. The few drawn atoms leave the zero of the shifts with a hole unsure by about 0.04 eV, or 8% of a shift of 0.5 eV. In five defects' cells, a cutoff of 600 eV or four k-points moved r²SCAN's shifts by at most 0.01 eV, or 2% of their mean size. Between gases, such shifts were within about 5% of those of PySCF with all electrons, though each metal had only two or three gases. No larger cell was tried, and no second code has repeated a film.", "lab_check": "Against hydroxyls' measured O 1s shifts in eight crystalline hydroxides and oxyhydroxides, r²SCAN's were 14% (0.16 eV) off on average, mostly too small, which passes our bar of 25%. LAK's and HSE06's were 12% off. In amorphous InGaZnO₄, ZnGa₂O₄ and ZnAl₂O₄, seven separations of O 1s from a metal's line, less the same in that metal's own oxide, were 92% (0.23 eV) off in r²SCAN, which misses that bar, though the sources themselves scatter by 0.1 to 0.3 eV. The shifts of metal–metal bonds in GaSe and InSe had the right sign and were 33% too small, but are too few for a test. No shift at a vacancy or a hydride was checked.", "series": "XPS shifts: added H atoms in amorphous InGaZnO₄ of low density (5.24 g/cm³)", "cell": {"name": "cell 5, site 92", "atoms_with_no_defect": "In24 Ga24 Zn24 O96", "side_Å": 13.19, "film's_density_g/cm³": 5.24}, "charge": "−1", "hydrogen_is": "a hydroxyl", "atoms_within_4_Å_of_the_defect_or_described_below,_by_their_numbers_in_this_cell,_xyz_in_Å": "H 168: 0.00 0.00 0.00; O 113: 0.01 0.68 -0.75; O 103: 0.17 -1.34 0.85; O 86: -1.04 1.50 1.76; Ga 34: -1.36 0.46 -2.09; In 2: 1.92 1.50 -0.85; In 4: 1.34 -2.36 -0.59; O 107: 2.67 -0.54 -0.60; In 10: -1.68 -2.20 0.53; O 149: -2.21 -1.04 -1.43; In 3: -1.27 2.86 -0.09; O 92: -2.56 1.64 -1.20; O 122: 1.78 0.03 2.80; O 116: 0.71 3.30 -0.62; O 94: -0.61 -3.37 -0.98; In 12: 0.76 -2.17 2.73; O 146: 2.96 1.76 0.94; Zn 66: -2.58 0.57 2.43; O 118: -3.27 -0.95 1.27; In 20: 3.34 -0.58 1.45; Zn 55: -3.75 0.01 -0.51; Ga 32: 2.10 1.83 2.59; O 148: 1.80 -2.22 -2.59; O 73: 2.61 -2.51 1.69; In 14: -0.53 1.33 -4.39", "about_this_form": ["Its H is bonded as at charge +1, and metals nearby trap the two further electrons. Except in Ga-rich films with no In, such forms nearly always lie over their site's form at +1 in HSE06, even with the Fermi level at the conduction edge."], "atoms": [{"line": "O 1s of atom 113", "is": "a hydroxyl's O", "neighbours_(and_how_many_O_each_metal_has)": "Ga at 1.93 Å (3 O), In at 2.09 Å (5 O), In at 2.62 Å (6 O); H at 1.012 Å", "from_the_defect_Å": 1.01, "in_the_perfect_film": "Ga at 1.83 Å (4 O), In at 2.15 Å (5 O), In at 2.18 Å (5 O)", "moved_from_there_Å": 1.72, "initial-state_shift_in_r²SCAN_eV": 0.66, "of_which_the_change_from_the_perfect_film_eV": 0.13, "shift_with_the_hole_eV": {"r²SCAN": 1.14, "LAK": 1.25, "HSE06": 1.19}}, {"line": "In 3d of atom 14", "is": "a metal with a share of the trapped electrons", "neighbours": "O at 2.10, 2.12 and 2.15 Å; nearest metal Ga at 2.60 Å", "from_the_defect_Å": 4.62, "in_the_perfect_film": "O at 2.02, 2.09, 2.11, 2.15 and 2.35 Å; nearest metal Ga at 2.99 Å", "moved_from_there_Å": 0.32, "s_electrons_gained_in_r²SCAN": 0.12, "initial-state_shift_in_r²SCAN_eV": 0.23, "of_which_the_change_from_the_perfect_film_eV": -0.07, "shift_with_the_hole_eV": {"r²SCAN": -0.1, "LAK": -0.14, "HSE06": -0.12}}, {"line": "Ga 2p of atom 34", "is": "a metal with a share of the trapped electrons", "neighbours": "O at 1.85, 1.91 and 1.93 Å; nearest metal In at 2.60 Å", "from_the_defect_Å": 2.54, "in_the_perfect_film": "O at 1.80, 1.83, 1.85 and 1.95 Å; nearest metal Zn at 2.81 Å", "moved_from_there_Å": 0.35, "s_electrons_gained_in_r²SCAN": 0.08, "initial-state_shift_in_r²SCAN_eV": 0.33, "of_which_the_change_from_the_perfect_film_eV": -0.09, "shift_with_the_hole_eV": {"r²SCAN": -0.13, "LAK": -0.14, "HSE06": -0.16}}], "other_atoms_within_4_Å": {"columns": "the atom (and its neighbours), its distance from the defect in Å, its initial-state shift in r²SCAN, and the change in that from the perfect film, in eV", "rows": ["O 103 (In3) 1.59 -0.19 0.27", "O 86 (InGaZn) 2.54 -0.28 -0.14", "In 2 (5 O) 2.58 0.24 -0.13", "In 4 (6 O, was 5 O) 2.78 -0.35 0.16", "O 107 (In3Zn) 2.79 -0.03 -0.17", "In 10 (6 O) 2.82 -0.38 0.02", "O 149 (InGaZn2) 2.83 -0.09 -0.31", "In 3 (6 O, was 5 O) 3.13 0.34 0.03", "O 92 (InGaZn2) 3.27 0.18 -0.19", "O 122 (In2GaZn) 3.32 0.22 0.12", "O 116 (In3) 3.44 0.08 -0.15", "O 94 (In2Zn2) 3.56 -0.36 0.01", "In 12 (6 O) 3.57 0.13 0.20", "O 146 (In3Ga) 3.57 0.18 0.17", "Zn 66 (4 O) 3.59 0.17 -0.13", "O 118 (In2Zn2) 3.63 0.09 -0.03", "In 20 (6 O, was 5 O) 3.69 0.28 0.09", "Zn 55 (5 O) 3.78 0.15 -0.07", "Ga 32 (4 O) 3.80 0.17 0.07", "O 148 (InGaZn) 3.86 -0.64 0.10", "O 73 (In4, was In3) 3.99 -0.16 0.20"]}, "initial-state_shifts_in_r²SCAN_of_the_cell's_95_O_other_than_a_hydroxyl's": {"mean_change_from_the_perfect_film_of_the_12_within_4_Å_eV": -0.01, "greatest_eV": {"here": 0.68, "at_the_same_sites_in_the_perfect_film": 1.01}, "number_over_+0.8_eV": {"here": 0, "at_the_same_sites_in_the_perfect_film": 1}}, "rough_addition_to_the_shifts_beside_the_defect_if_it_were_alone,_with_no_background_or_free_carriers,_as_a_point_charge_in_the_film's_calculated_static_permittivity_eV": -0.26, "mean_seconds_for_one_hole_on_16_vCPUs,_with_the_last_two_starting_from_r²SCAN's_orbitals": {"the start in PBEsol": 325, "r²SCAN": 485, "LAK": 618, "HSE06": 2446}, "run_times": ["r²SCAN ground state, with core levels and field gradients, in VASP, 2 runs (168 to 169 atoms): 680 to 764 s each on 16 vCPUs (AMD EPYC, Intel Xeon).", "single points with a core hole in r²SCAN, then LAK, then HSE06, in VASP, 3 runs (169 atoms): 2,646 to 6,002 s each on 16 vCPUs (Intel Xeon).", "LAK ground state, with core levels and field gradients, in VASP (169 atoms): 650 s on 16 vCPUs (AMD EPYC).", "HSE06 ground state, with core levels and field gradients, in VASP (169 atoms): 2,489 s on 16 vCPUs (AMD EPYC)."]}